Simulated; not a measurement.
{"formula": "LaHf2F11", "space_group": "Ibam", "property": "band gap", "method": {"name": "HSE06, without phonons or spin–orbit coupling, but for the values that name the coupling", "program": "dft"}, "notes": ["HSE06's band edges were sought on its k-mesh, at points where the ground state's bands lie at or near their edges, and where its own levels pointed to a narrower gap. So a place that symmetry doesn't fix is usually taken from those bands, and is only rough.", "The change that spin–orbit coupling makes to the gap is from HSE06 made self-consistent with it.", "Coordinates of k are in the reciprocal axes of the conventional cell."], "values": {"band_gap_eV": 9.01, "gap_type": "indirect", "valence_top_at": "near k = (0.21, 0, 1)", "conduction_bottom_at": "Γ", "least_direct_gap_eV": 9.11, "least_direct_gap_at": "Γ", "band_gap_with_spin_orbit_eV": 9.0, "least_direct_gap_with_spin_orbit_eV": 9.1}, "structure": {"cell": {"a": 7.76, "b": 10.089, "c": 11.146}, "sites": [["La", "4a", 0, 0, 0.25], ["Hf", "8j", 0.1314, 0.3196, 0], ["F", "4d", 0.5, 0, 0], ["F", "8j", 0.1314, 0.7196, 0], ["F", "16k", 0.1022, 0.1879, 0.1351], ["F", "16k", 0.238, 0.0768, 0.3732]], "relaxed_in": "r²SCAN", "starting_structure": "a calculated one from the Materials Project"}, "ground_state": {"method": "r²SCAN", "program": "dft", "energy_above_hull_meV_per_atom": 8, "band_gap_eV": 7.27, "band_gap_with_spin_orbit_eV": 7.2, "magnetic_order": "none"}, "notes_on_the_results": {"on_the_method": {"known_error": "In our tests on 19 halides to which it gave over 6 eV, HSE06 was 2 eV narrower than the measured gap on average."}}, "run_times": {"this_property": ["HSE06 single point with band energies, 2 runs (28 atoms, 16 k-points): 33 s (bands at 1 k-point) and 36 s (bands at 4 k-points) on 16 vCPUs.", "HSE06+SOC single point with band energies (28 atoms, 16 k-points, bands at 1 k-point): 7.2 min on 16 vCPUs (Intel Xeon).", "Together these used 2.2 vCPU-hours."]}}